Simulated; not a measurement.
{"defect": "a vacancy of O", "place": "3.2 Å into the amorphous SiO₂ from interface 1, the Si face, (0001), of 4H-SiC under SiO₂", "stack": "SiO₂ on the polar faces of 4H-SiC (model 3)", "series": ["the O vacancy in a stack of SiO₂ on the polar faces of 4H-SiC (model 3), by its depth at interface 1, the Si face, (0001), of 4H-SiC under SiO₂"], "model": "The clean cell has 280 atoms and is 11.1 × 11.1 Å in the plane. It repeats 15 Å of 4H-SiC and 12 Å of amorphous SiO₂, with no vacuum. In the plane the 4H-SiC has r²SCAN's lattice constant (a = 3.078 Å). The film is one small, fully bonded network of about 2.2 g/cm³, which stands in for the glass. Interface 1 has 11 Si–O bonds to the film, with one C adatom on a hollow between three Si (the H3 site). Interface 2 has six C–Si and three C–O bonds to the film. The cell is one of 48 networks that were annealed by switching bonds under a model of springs, with eight H atoms on chosen sorts of site. The learned potential PET-MAD relaxed the lowest, and r²SCAN chose among eight for a low energy, a clean gap, a small field in the channel and a usual density. The cell was aged until 47 anneals and pushes with PET-MAD proposed nothing that r²SCAN put 0.01 eV lower. r²SCAN then relaxed its atoms and its period. A real interface has many local structures, and this is only one.", "method": "Plane-wave PAW DFT in our DFT code, with waves that fade out about a cutoff of 510 eV and end at 561, the one k-point (¼, ¼, ¼) and 0.01 eV of Gaussian smearing. The meta-GGA r²SCAN and the screened hybrid HSE06 each relaxed all the atoms, at a fixed lattice. The learned potential PET-MAD, which knows no charge, relaxed 48 starts near this site and proposed 14 forms. Rough neutral single points, and then the relaxed states' orbitals, suggested which charges could be stable with the Fermi level between about -1.6 and 4.7 eV on HSE06's scale below. No charge past ±4 was tried, nor past ±2 in a cell that differs from the clean one only by an O atom or an added H. r²SCAN relaxed the likeliest forms, and some that were built by rule, with the charge +2, +1, 0, −1 or −2. In each charge that it held, it also relaxed any new form among the lowest two that another learned potential found from those forms and 32 or more distortions. That search had two rounds, whose starts and forms are counted together, repeats included. The second had more and other distortions, and handed up to twice as many forms to r²SCAN. HSE06 relaxed the lowest of them and further starts, with the charge +2, +1, 0, −1 or −2. Each charge's lowest state was then solved again, in every functional, with a free spin and a search for lower electronic states. A charge counts only if it stays at the defect. Its periodic images are removed by this study's own solution of Komsa and Pasquarello's model, with a Gaussian charge and a fitted dipole between layers of calculated permittivity, lined up at the far atoms. As a check, HSE06 relaxed each state again in a cell of twice the area, without that search. A layer's band edges are calculated apart, in the same functional on a k-mesh, and lined up by the potential at its inner atoms. They are the bulk material's, and lack a thin layer's confinement, though a monolayer's are those of the lone sheet. A crystal's have r²SCAN's shift from spin–orbit coupling, which nothing else has, and a glass's lie in the tails of its bands. No energy has vibrations or temperature.", "known_errors": "Against 10 measured levels of dangling bonds at Si and SiC under SiO₂, HSE06 was 0.58 eV off on average (28% of the gap). That failed our check, as it did no better between like cases than predicting no change. On Si its +1/0 levels were on average 0.31 eV too low (28%), and its 0/−1 levels 0.13 eV too high (12%). On SiC those of a C adatom over a second-layer C, which may not be the measured centre, were 2.01 eV too high (62%). On the hollow site, which was tried afterwards, its +1/0 level was 0.43 eV too low (13%), and its 0/−1 level 0.92 eV too high (28%). Against 46 measured levels of main-group defects in bulk crystals, placed in the middle of such stacks' channels, HSE06 gave a value for 43, and was 0.13 eV off on average (7% of the gap). That missed our marks, but beat predicting no change between like cases. Against 24 measured levels of transition metals placed likewise, HSE06 was 0.18 eV off on average (13% of the gap). That passed our check. Against 9 measured levels in insulators, which are less surely assigned, HSE06 gave a value for 7, and was 0.54 eV off on average (8% of the insulator's calculated gap), mostly too low. That missed our marks, but beat predicting no change between like cases. Against 36 measured valence offsets at insulators, HSE06 was 0.73 eV off on average (36% of their size), mostly too low. That missed our marks, but beat predicting no change between like cases. HSE06's isotropic hyperfine couplings were a median of 22% from 9 measured ones. That missed our marks, but beat predicting no change between like cases. This stack's HSE06 barrier for holes from 4H-SiC into amorphous SiO₂, at its (0001) face, is 0.30 eV (11%) under the median of 4 laboratories' measurements, which span 1.1 eV. This stack's HSE06 barrier for electrons from the valence edge of 4H-SiC into amorphous SiO₂, at its (0001) face, is 1.05 eV (18%) under one laboratory's measurement. A 4×4 k-mesh moved r²SCAN's formation energies of seven defects by up to 0.03 eV (about 1%) in a stack on Si that is 12 Å wide, and a Si vacancy's by 0.18 eV (about 5%) in one of 11 Å. The search for forms had one round unless the method says two, and it can miss a lower one, above all in a glass. After one round, a harder search put some charge over 0.1 eV lower in r²SCAN in 18 of 70 random defects, by 0.55 eV on average (19% of those formation energies) and up to 1.3. After two, a third round did so in 8 of 50 others, by 0.47 eV on average (23% of those formation energies) and up to 1.0. A state with fewer than two unpaired electrons had our DFT code's light search for lower electronic states, and its standard one lowered none of 180 such states. In 139 defects, VASP's r²SCAN levels on the same structures differed by 0.02 eV on average (0.8% of the first layer's HSE06 gap).", "notes": ["In charge +1 the atoms ended in different forms in HSE06 and r²SCAN, so part of their difference is one of structure.", "The defect may have further levels in its own layer's wider gap, since a charge whose orbital lies in the bands of 4H-SiC can't be kept on it here.", "At a level outside the gap of 4H-SiC, one of the two charges would in time give its carrier to those bands. It stays at the defect here, since this thin cell's gap is wider or its own atoms hold it."], "conventions": "Edges, levels and orbitals count from each functional's own valence edge of 4H-SiC, where that layer comes nearest to the defect. A formation energy has the Fermi level there, and exchanges atoms with O₂ molecules. Atoms keep their numbers in the clean stack. The near atoms' places count from the defect's centre, with z across the layers. Each is at its periodic image nearest that, so a bond may cross the cell's edge. An IAO charge is an atom's charge in our DFT code's intrinsic atomic orbitals. A distortion includes any shift of whole layers against each other, which so small a cell can exaggerate.", "the_site_in_the_clean_stack_in_HSE06": {"atoms": [{"atom": "O243", "bonds_angstrom": ["Si 1.604", "Si 1.618"], "bond_angles_degrees": [136.4], "iao_charge": -0.92}], "distances_between_its_neighbours_angstrom": [2.99]}, "band_edges_eV": {"HSE06": {"4H-SiC": {"valence": 0.0, "conduction": 3.13}, "amorphous SiO₂": {"valence": -2.61, "conduction": 4.86}}, "HISS": {"4H-SiC": {"valence": 0.0, "conduction": 3.67}, "amorphous SiO₂": {"valence": -2.98, "conduction": 5.57}}, "TASK": {"4H-SiC": {"valence": 0.0, "conduction": 2.96}, "amorphous SiO₂": {"valence": -2.42, "conduction": 6.08}}, "r²SCAN": {"4H-SiC": {"valence": 0.0, "conduction": 2.6}, "amorphous SiO₂": {"valence": -2.17, "conduction": 4.19}}, "G₀W₀ from HSE06, in the bulk crystal, on HSE06's scale, with no like correction to the defect's levels": {"known_error": "G₀W₀'s edges aren't shown to be better than the hybrids'. It has no vertex terms or vibrations, its gap of Si is 1.41 eV, or 26% over the 1.12 measured at room temperature, and a start from r²SCAN made seven crystals' gaps 6 to 15% narrower.", "4H-SiC": {"valence": -0.68, "conduction": 3.01}}}, "lowest held charges as the Fermi level rises through the gap of 4H-SiC": {"HSE06": ["0"], "HISS": ["+2", "0"], "TASK": ["0"], "r²SCAN": ["0"]}, "charge_transition_levels": [{"charges": "+2/+1", "eV": {"HSE06": 0.74, "HISS": 1.07, "TASK": 0.35, "r²SCAN": 0.13}, "against 4H-SiC": {"in the gap": ["HSE06", "HISS", "TASK", "r²SCAN"]}, "in_HSE06": {"both_charges_can_be_the_lowest": false, "mass_weighted_distortion_angstrom_root_u": 3.6, "from the edges of 4H-SiC, eV": {"over_valence": 0.74, "under_conduction": 2.39}, "from the edges of amorphous SiO₂, eV": {"over_valence": 3.36, "under_conduction": 4.12}, "at the fixed atoms of charge +2": {"vertical_level_eV": 2.93, "relaxation_energy_eV": 2.19}, "eV in a cell of twice the area": 0.67}}, {"charges": "+2/0", "eV": {"HSE06": 0.0, "HISS": 0.34, "TASK": -0.49, "r²SCAN": -0.5}, "against 4H-SiC": {"in the gap": ["HSE06", "HISS"], "under the valence edge": ["TASK", "r²SCAN"]}, "in_HSE06": {"both_charges_can_be_the_lowest": true, "mass_weighted_distortion_angstrom_root_u": 9.2, "note": "The two charges differ in their bonds, so the distortion and any relaxation energy include that rebonding, which may have a barrier.", "from the edges of 4H-SiC, eV": {"over_valence": 0.0, "under_conduction": 3.14}, "from the edges of amorphous SiO₂, eV": {"over_valence": 2.61, "under_conduction": 4.86}, "eV in a cell of twice the area": -0.05}}, {"charges": "+1/0", "eV": {"HSE06": -0.75, "HISS": -0.39, "TASK": -1.32, "r²SCAN": -1.13}, "against 4H-SiC": {"under the valence edge": ["HSE06", "HISS", "TASK", "r²SCAN"]}, "in_HSE06": {"both_charges_can_be_the_lowest": false, "mass_weighted_distortion_angstrom_root_u": 7.0, "note": "The two charges differ in their bonds, so the distortion and any relaxation energy include that rebonding, which may have a barrier.", "from the edges of 4H-SiC, eV": {"over_valence": -0.75, "under_conduction": 3.88}, "from the edges of amorphous SiO₂, eV": {"over_valence": 1.87, "under_conduction": 5.61}, "at the fixed atoms of charge +1": {"vertical_level_eV": 3.27, "relaxation_energy_eV": 4.02}, "eV in a cell of twice the area": -0.77}}, {"charges": "0/−1", "eV": {"HSE06": 5.67, "HISS": 6.09, "TASK": 5.79, "r²SCAN": 5.17}, "against 4H-SiC": {"over the conduction edge": ["HSE06", "HISS", "TASK", "r²SCAN"]}, "in_HSE06": {"both_charges_can_be_the_lowest": false, "mass_weighted_distortion_angstrom_root_u": 8.5, "note": "The two charges differ in their bonds, so the distortion and any relaxation energy include that rebonding, which may have a barrier.", "from the edges of 4H-SiC, eV": {"over_valence": 5.67, "under_conduction": -2.53}, "from the edges of amorphous SiO₂, eV": {"over_valence": 8.28, "under_conduction": -0.81}, "at the fixed atoms of charge −1": {"vertical_level_eV": 1.57, "relaxation_energy_eV": 4.1}, "eV in a cell of twice the area": 5.67}}, {"charges": "0/−2", "eV": {"HSE06": 4.62, "HISS": 5.11, "TASK": 4.65, "r²SCAN": 4.18}, "against 4H-SiC": {"over the conduction edge": ["HSE06", "HISS", "TASK", "r²SCAN"]}, "in_HSE06": {"both_charges_can_be_the_lowest": true, "mass_weighted_distortion_angstrom_root_u": 11.2, "note": "The two charges differ in their bonds, so the distortion and any relaxation energy include that rebonding, which may have a barrier.", "from the edges of 4H-SiC, eV": {"over_valence": 4.62, "under_conduction": -1.49}, "from the edges of amorphous SiO₂, eV": {"over_valence": 7.24, "under_conduction": 0.24}, "eV in a cell of twice the area": 4.68}}, {"charges": "−1/−2", "eV": {"HSE06": 3.58, "HISS": 4.13, "TASK": 3.51, "r²SCAN": 3.19}, "against 4H-SiC": {"over the conduction edge": ["HSE06", "HISS", "TASK", "r²SCAN"]}, "in_HSE06": {"both_charges_can_be_the_lowest": false, "mass_weighted_distortion_angstrom_root_u": 3.0, "from the edges of 4H-SiC, eV": {"over_valence": 3.58, "under_conduction": -0.44}, "from the edges of amorphous SiO₂, eV": {"over_valence": 6.19, "under_conduction": 1.28}, "at the fixed atoms of charge −2": {"vertical_level_eV": 2.44, "relaxation_energy_eV": 1.14}, "eV in a cell of twice the area": 3.68}}], "U = E(q+1) + E(q−1) − 2E(q), in eV, by q": {"+1": {"HSE06": -1.49, "HISS": -1.46, "TASK": -1.66, "r²SCAN": -1.26}, "0": {"HSE06": 6.42, "HISS": 6.48, "TASK": 7.11, "r²SCAN": 6.3}, "−1": {"HSE06": -2.09, "HISS": -1.97, "TASK": -2.28, "r²SCAN": -1.98}}, "charge_states": [{"charge": "+2", "formation_energy_eV": {"HSE06": 5.64, "HISS": 5.47, "r²SCAN": 6.78}, "in_HSE06": {"net_spin_moment_mu_B": 0, "atoms": [{"atom": "Si198", "bonds_angstrom": {"O233": 1.593, "O223": 1.595, "O265": 1.648, "O261": 1.756}, "bond_angles_degrees": [85.0, 101.9, 104.8, 112.1, 112.8, 136.2], "iao_charge": 1.8, "iao_charge_in_the_clean_stack": 1.81}, {"atom": "Si214", "bonds_angstrom": {"O238": 1.559, "O232": 1.571, "O219": 1.572}, "bond_angles_degrees": [118.4, 119.7, 121.9], "iao_charge": 1.9, "iao_charge_in_the_clean_stack": 1.84}], "distances_across_the_defect_angstrom": {"Si198–Si214": 4.2}, "new_bonds_angstrom": {"Si198–O261": 1.76}, "largest_move_of_a_host_atom_angstrom": {"within 5 Å": 0.86, "beyond": 0.14}, "localised_orbitals": [{"eV": 2.35, "spin": "both", "filling": 0.0, "share_on_the_near_atoms": 0.86, "largest_shares": {"Si214": 0.4, "O219": 0.11, "O238": 0.1, "O232": 0.1}}, {"eV": 3.17, "spin": "both", "filling": 0.0, "share_on_the_near_atoms": 0.7, "largest_shares": {"Si214": 0.38, "O238": 0.09, "O232": 0.08, "O219": 0.08}}], "included_correction_for_periodic_images_eV": 0.6, "near_atoms_angstrom": {"Si214": [-0.27, 0.08, 2.19], "O265": [-1.37, 1.98, -0.37], "Si198": [-1.37, 1.05, -1.73], "O232": [1.03, -0.81, 2.2], "O219": [-1.65, -0.62, 1.96], "O223": [0.08, 1.35, -2.33], "O259": [-0.95, -2.57, 0.54], "O238": [-0.21, 1.62, 2.41], "O233": [-1.93, -0.38, -2.16], "O276": [1.5, -1.41, -2.21], "Si218": [-1.84, -2.31, 1.86], "Si208": [2.84, -1.81, -1.34], "O279": [3.57, -0.6, -0.54], "Si217": [-0.87, -3.74, -0.6], "O229": [2.52, -3.01, -0.31], "O249": [3.35, 1.26, 1.88], "O261": [-2.57, 2.2, -2.32], "Si192": [2.09, -1.59, 3.28]}}, "change of HSE06's formation energy in a cell of twice the area, eV": 0.1}, {"charge": "+1", "formation_energy_eV": {"HSE06": 6.39, "HISS": 6.54, "r²SCAN": 6.91}, "in_HSE06": {"net_spin_moment_mu_B": 1, "atoms": [{"atom": "Si198", "bonds_angstrom": {"O223": 1.598, "O233": 1.603, "O265": 1.643, "O261": 1.809}, "bond_angles_degrees": [83.4, 100.2, 103.9, 108.4, 111.4, 141.0], "iao_charge": 1.77, "iao_charge_in_the_clean_stack": 1.81}, {"atom": "Si214", "bonds_angstrom": {"O238": 1.626, "O232": 1.639, "O219": 1.646}, "bond_angles_degrees": [110.2, 110.2, 112.8], "iao_charge": 1.41, "iao_charge_in_the_clean_stack": 1.84}], "distances_across_the_defect_angstrom": {"Si198–Si214": 3.58}, "new_bonds_angstrom": {"Si198–O261": 1.81}, "largest_move_of_a_host_atom_angstrom": {"within 5 Å": 0.76, "beyond": 0.11}, "hirshfeld_spins": {"Si214": 0.6}, "hyperfine_couplings_MHz": [{"atom": "Si214", "isotope": "Si-29", "isotropic": -1037.0, "principal_values": [-1139.0, -986.2, -985.8]}, {"atom": "O232", "isotope": "O-17", "isotropic": -95.3, "principal_values": [-109.0, -88.9, -88.0]}, {"atom": "O238", "isotope": "O-17", "isotropic": -69.5, "principal_values": [-87.2, -61.1, -60.2]}, {"atom": "O219", "isotope": "O-17", "isotropic": -61.1, "principal_values": [-85.4, -49.3, -48.6]}], "localised_orbitals": [{"eV": -0.2, "spin": "up", "filling": 1.0, "share_on_the_near_atoms": 0.95, "largest_shares": {"Si214": 0.55, "O219": 0.1}}, {"eV": 2.82, "spin": "down", "filling": 0.0, "share_on_the_near_atoms": 0.9, "largest_shares": {"Si214": 0.39, "Si198": 0.13, "O265": 0.08, "O219": 0.07}}], "included_correction_for_periodic_images_eV": 0.1, "near_atoms_angstrom": {"Si214": [-0.2, 0.09, 1.64], "Si198": [-1.32, 1.05, -1.63], "O232": [1.06, -0.87, 2.05], "O265": [-1.37, 2.07, -0.34], "O219": [-1.62, -0.65, 1.99], "O223": [0.1, 1.37, -2.31], "O238": [-0.13, 1.55, 2.36], "O259": [-0.96, -2.61, 0.55], "O233": [-1.9, -0.35, -2.13], "O276": [1.51, -1.4, -2.2], "Si218": [-1.84, -2.27, 1.89], "Si208": [2.84, -1.8, -1.32], "O279": [3.58, -0.59, -0.54], "Si217": [-0.88, -3.76, -0.58], "O229": [2.53, -3.01, -0.31], "O249": [3.36, 1.27, 1.86], "O261": [-2.55, 2.18, -2.31], "Si192": [2.02, -1.56, 3.19]}}, "change of HSE06's formation energy in a cell of twice the area, eV": 0.04, "higher_forms_without_the_electronic_search": {"HSE06": [{"eV_higher": 0.05, "net_spin_moment_mu_B": 1}], "r²SCAN": [{"eV_higher": 0.09, "net_spin_moment_mu_B": 1, "new_bonds_angstrom": {"Si198–O261": 1.83}}, {"eV_higher": 0.35, "net_spin_moment_mu_B": 1, "new_bonds_angstrom": {"Si198–O261": 1.79}}]}}, {"charge": "0", "formation_energy_eV": {"HSE06": 5.64, "HISS": 6.15, "r²SCAN": 5.78}, "in_HSE06": {"net_spin_moment_mu_B": 0, "atoms": [{"atom": "Si198", "bonds_angstrom": {"O223": 1.645, "O265": 1.646, "O233": 1.676, "Si214": 2.492}, "bond_angles_degrees": [85.4, 101.2, 101.5, 116.5, 122.0, 127.5], "iao_charge": 1.34, "iao_charge_in_the_clean_stack": 1.81}, {"atom": "Si214", "bonds_angstrom": {"O238": 1.649, "O219": 1.657, "O232": 1.66, "Si198": 2.492}, "bond_angles_degrees": [103.2, 105.1, 107.3, 107.6, 107.8, 124.8], "iao_charge": 1.42, "iao_charge_in_the_clean_stack": 1.84}], "distances_across_the_defect_angstrom": {"Si198–Si214": 2.49}, "new_bonds_angstrom": {"Si198–Si214": 2.49}, "largest_move_of_a_host_atom_angstrom": {"within 5 Å": 0.33, "beyond": 0.16}, "included_correction_for_periodic_images_eV": 0.0, "near_atoms_angstrom": {"Si214": [-0.19, 0.09, 1.31], "Si198": [-0.71, 0.66, -1.06], "O232": [1.08, -0.86, 1.8], "O265": [-1.44, 2.0, -0.44], "O219": [-1.58, -0.63, 1.84], "O223": [0.3, 1.32, -2.18], "O238": [-0.06, 1.55, 2.08], "O233": [-1.66, -0.33, -2.02], "O259": [-0.9, -2.65, 0.55], "O276": [1.52, -1.4, -2.19], "Si218": [-1.84, -2.24, 1.82], "Si208": [2.86, -1.79, -1.32], "O279": [3.6, -0.57, -0.53], "Si192": [1.96, -1.53, 3.01], "O229": [2.52, -3.0, -0.31], "Si217": [-0.85, -3.8, -0.58], "O249": [3.34, 1.31, 1.8]}}, "change of HSE06's formation energy in a cell of twice the area, eV": 0.01}, {"charge": "−1", "formation_energy_eV": {"HSE06": 11.31, "HISS": 12.24, "r²SCAN": 10.94}, "in_HSE06": {"net_spin_moment_mu_B": 1, "atoms": [{"atom": "Si198", "bonds_angstrom": {"O265": 1.734, "O223": 1.738, "O233": 1.82}, "bond_angles_degrees": [91.5, 95.0, 107.7], "iao_charge": 0.82, "iao_charge_in_the_clean_stack": 1.81}, {"atom": "Si214", "bonds_angstrom": {"O238": 1.635, "O219": 1.642, "O232": 1.67}, "bond_angles_degrees": [110.9, 113.6, 114.6], "iao_charge": 1.34, "iao_charge_in_the_clean_stack": 1.84}], "distances_across_the_defect_angstrom": {"Si198–Si214": 3.7}, "largest_move_of_a_host_atom_angstrom": {"within 5 Å": 1.05, "beyond": 0.13}, "hirshfeld_spins": {"Si214": 0.62}, "hyperfine_couplings_MHz": [{"atom": "Si214", "isotope": "Si-29", "isotropic": -981.9, "principal_values": [-1088.2, -928.9, -928.5]}, {"atom": "O238", "isotope": "O-17", "isotropic": -55.0, "principal_values": [-82.8, -41.7, -40.6]}, {"atom": "O219", "isotope": "O-17", "isotropic": -57.1, "principal_values": [-81.2, -45.4, -44.7]}, {"atom": "O232", "isotope": "O-17", "isotropic": -44.6, "principal_values": [-73.8, -30.5, -29.5]}], "localised_orbitals": [{"eV": 1.23, "spin": "up", "filling": 1.0, "share_on_the_near_atoms": 0.91, "largest_shares": {"Si214": 0.58, "O238": 0.1, "O232": 0.1, "O219": 0.09}}, {"eV": 2.33, "spin": "down", "filling": 1.0, "share_on_the_near_atoms": 0.94, "largest_shares": {"Si198": 0.63}}, {"eV": 2.34, "spin": "up", "filling": 1.0, "share_on_the_near_atoms": 0.94, "largest_shares": {"Si198": 0.62}}, {"eV": 4.46, "spin": "down", "filling": 0.0, "share_on_the_near_atoms": 0.51, "largest_shares": {"Si214": 0.33, "O238": 0.06, "O232": 0.05, "O219": 0.05}}], "included_correction_for_periodic_images_eV": 0.12, "near_atoms_angstrom": {"Si198": [-0.6, 0.52, -1.02], "O265": [-1.35, 1.98, -0.45], "O232": [1.0, -0.88, 2.21], "Si214": [-0.35, 0.01, 2.63], "O223": [0.23, 1.39, -2.28], "O219": [-1.71, -0.68, 2.03], "O233": [-1.78, -0.3, -2.14], "O238": [-0.2, 1.61, 2.32], "O259": [-0.91, -2.64, 0.58], "O276": [1.53, -1.42, -2.25], "Si218": [-1.83, -2.3, 1.87], "Si208": [2.84, -1.8, -1.35], "O279": [3.59, -0.6, -0.56], "Si217": [-0.87, -3.74, -0.61], "O229": [2.52, -3.01, -0.33], "O249": [3.39, 1.21, 1.86], "Si192": [2.04, -1.6, 3.23]}}, "change of HSE06's formation energy in a cell of twice the area, eV": 0.02}, {"charge": "−2", "formation_energy_eV": {"HSE06": 14.88, "HISS": 16.37, "r²SCAN": 14.13}, "in_HSE06": {"net_spin_moment_mu_B": 0, "atoms": [{"atom": "Si198", "bonds_angstrom": {"O265": 1.736, "O223": 1.76, "O233": 1.865}, "bond_angles_degrees": [90.2, 93.8, 105.9], "iao_charge": 0.83, "iao_charge_in_the_clean_stack": 1.81}, {"atom": "Si214", "bonds_angstrom": {"O238": 1.73, "O219": 1.736, "O232": 1.816}, "bond_angles_degrees": [97.9, 99.6, 102.6], "iao_charge": 0.8, "iao_charge_in_the_clean_stack": 1.84}], "distances_across_the_defect_angstrom": {"Si198–Si214": 4.14}, "largest_move_of_a_host_atom_angstrom": {"within 5 Å": 1.53, "beyond": 0.24}, "localised_orbitals": [{"eV": 2.77, "spin": "both", "filling": 1.0, "share_on_the_near_atoms": 0.92, "largest_shares": {"Si198": 0.45, "Si214": 0.19}}, {"eV": 3.1, "spin": "both", "filling": 1.0, "share_on_the_near_atoms": 0.9, "largest_shares": {"Si214": 0.42, "Si198": 0.2, "O232": 0.07, "O238": 0.07}}], "included_correction_for_periodic_images_eV": 0.59, "near_atoms_angstrom": {"Si198": [-0.58, 0.52, -1.01], "O265": [-1.34, 1.98, -0.45], "O232": [0.93, -0.9, 2.32], "O223": [0.22, 1.42, -2.3], "O259": [-0.94, -2.59, 0.55], "O219": [-1.73, -0.67, 2.12], "O233": [-1.8, -0.29, -2.16], "O238": [-0.22, 1.56, 2.4], "O276": [1.54, -1.42, -2.26], "Si214": [-0.46, -0.01, 3.09], "Si218": [-1.81, -2.24, 1.89], "Si208": [2.84, -1.81, -1.34], "O279": [3.6, -0.6, -0.57], "Si217": [-0.88, -3.69, -0.61], "O229": [2.53, -3.03, -0.34], "O249": [3.4, 1.17, 1.87], "Si192": [2.01, -1.6, 3.26]}}, "change of HSE06's formation energy in a cell of twice the area, eV": 0.12}], "to_add_to_HSE06's_formation_energies_eV": {"with O from amorphous SiO₂ that is in equilibrium with the element Si": -4.29}, "agreement_of_the_functionals": {"formation_energies_of_one_sign": "5 of 5"}, "run_times": ["r²SCAN relaxation in our DFT code, 20 runs (279 to 280 atoms): 40 to 844 s each on 16 vCPUs (AMD EPYC, Intel Xeon).", "search of the defect's forms with the learned potential PET-MAD, 2 runs (279 atoms): 434 to 529 s each on 16 vCPUs (AMD EPYC).", "r²SCAN single point with a search for lower states in our DFT code, 6 runs (279 to 280 atoms): 90 to 485 s each on 16 vCPUs (AMD EPYC, AMD EPYC 9755).", "r²SCAN rough single points on the proposed forms in our DFT code, 2 runs (279 atoms): 106 to 123 s each on 16 vCPUs (Intel Xeon).", "relaxations with a learned potential, and not DFT, 10 runs (279 atoms): 5 to 20 s each on one shared H100.", "HSE06 relaxation in our DFT code, 7 runs (279 to 280 atoms): 207 to 2,447 s each on 16 vCPUs (AMD EPYC, Intel Xeon).", "HSE06 single point with a search for lower states in our DFT code (280 atoms): 31 s on one H200.", "HSE06 single point with a search for lower states in our DFT code, 5 runs (279 atoms): 701 to 3,148 s each on 32 vCPUs (AMD EPYC, Intel Xeon).", "HISS single point with a search for lower states in our DFT code, 5 runs (279 atoms): 44 to 62 s each on one H100.", "HISS single point with a search for lower states in our DFT code (280 atoms): 70 s on one H200.", "TASK single point with a search for lower states in our DFT code, 5 runs (279 atoms): 11 to 15 s each on one H100.", "TASK single point with a search for lower states in our DFT code (280 atoms): 89 s on 16 vCPUs (AMD EPYC).", "HSE06 single point with a search for lower states in our DFT code, 5 runs (279 atoms): 35 to 70 s each on one H100.", "HSE06 relaxation in our DFT code (560 atoms): 70 s on one H200.", "HSE06 relaxation in our DFT code, 5 runs (559 atoms): 38 to 94 s each on one H100."]}